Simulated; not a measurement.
{"formula": "K3TaO4", "space_group": "Fmm2", "property": "Bader charges", "method": {"name": "r²SCAN, with Bader's analysis of the density", "program": "our DFT code", "known_error": "In our tests on over 100 crystals, our DFT code's and VASP's mean charges of an element differed by 0.01 e in the median, and by about 0.3 e at most, in perchlorates, where our DFT code's match a calculation with all the electrons."}, "notes": ["A Bader charge is not an oxidation state: in a salt it's usually smaller, and in an alloy it also counts how the atoms share the space.", "Our own script averages the atoms' charges, and gives any maximum of the density on a bond between two like atoms of a non-metal or metalloid to those atoms.", "The values leave out spin–orbit coupling.", "The remaining notes are on the crystal's structure and ground state.", "In a wide-gap oxide of Ti, V, Nb, Ta, Mo or W, the gap in r²SCAN is typically 0 to 15% below the measured edge of absorption, by our tests."], "caution": "The crystal's structure or ground state is in some doubt; see the notes after the results.", "values": {"mean_charges_e": {"K": 0.84, "Ta": 2.73, "O": -1.31}, "mean_basin_volumes_Å3": {"K": 20.2, "Ta": 11.9, "O": 19.2}}, "structure": {"cell": {"a": 8.087, "b": 10.482, "c": 7.043}, "sites": [["K", "4a", 0, 0, 0], ["K", "8b", 0.25, 0.25, 0.1645], ["Ta", "4a", 0, 0, 0.499], ["O", "8c", 0, 0.1547, 0.3662], ["O", "8d", 0.1805, 0, 0.66]], "relaxed_in": "r²SCAN", "starting_structure": "a calculated one, made by putting other elements into a structure from the Materials Project or the Crystallography Open Database and relaxing it with the learned potential PET-OMat"}, "ground_state": {"method": "r²SCAN", "program": "our DFT code", "energy_above_hull_meV_per_atom": 37, "magnetic_order": "none"}, "notes_on_the_results": {"notes": ["The remaining notes are on the crystal's structure and ground state.", "The crystal's relaxation moved far from the starting structure.", "The crystal lies 37 meV per atom above another structure of this formula, one built by analogy with a form of K₃BiO₄, in space group P-1."]}, "run_times": {"this_property": ["Our DFT code, r²SCAN single point with Bader charges (8 atoms, 288 k-points): 9 s on 4 vCPUs (AMD EPYC)."]}}